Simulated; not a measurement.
{"formula": "In2S3", "space_group": "I4_1/amd", "property": "surface energy and band edges", "of": {"face": "(1 1 2)", "termination": "half a plane of InS2, with InS2 at 0.86 Å and S at 1.57 Å beneath it as cut"}, "method": {"name": "r²SCAN on a slab, with HSE06 for the band edges that are marked so", "program": "dft", "known_error": "In our tests on ten faces, ionisation energies were on average 0.4 eV off in HSE06 and 0.8 in r²SCAN, and up to 1.1 and 1.7 too low (MgO), and seven faces' affinities 0.3 and 0.4 eV off on average, and up to 0.9 and 1.2; the surface energy is untested."}, "notes": ["The band edges are the crystal's own, and leave out the face's states in the gap.", "The cut leaves half of one plane on each side, and a face that ends in a whole plane can have very different values.", "The cut breaks 9.6 In–S (2.48 to 2.71 Å) bonds per nm², for the two new faces together.", "The slab is bare and stoichiometric. A learned potential (PET-OMat) chose its cut and starting positions, from which r²SCAN relaxed it, with its middle held. A reconstruction may have been missed.", "The remaining notes are on the crystal's structure and ground state.", "The gap in r²SCAN is typically 20 to 30% too narrow, by our tests."], "caution": "Some of these results are doubtful; see the notes after them.", "structure": {"origin_choice": 2, "cell": {"a": 7.678, "c": 32.653}, "sites": [["In", "8c", 0, 0, 0], ["In", "8e", 0, 0.25, 0.2045], ["In", "16h", 0, 0.018, 0.6679], ["S", "16h", 0, 0.0066, 0.7493], ["S", "16h", 0, 0.0118, 0.0778], ["S", "16h", 0, 0.0217, 0.4129]], "relaxed_in": "r²SCAN", "starting_structure": "a measured one from the Crystallography Open Database", "slab": {"atoms": 120, "thickness_A": 15.5, "surface_cell": {"a": 10.86, "b": 17.21, "gamma": 90.0}}}, "values": {"surface_energy_J_per_m2": 0.38, "ionisation_energy_eV": 6.58, "electron_affinity_eV": 5.18, "ionisation_energy_hse06_eV": 6.95, "electron_affinity_hse06_eV": 5.08, "gap_at_face_eV": 1.18, "filled_surface_states_above_valence_top_eV": 0.22, "tensile_surface_stress_averaged_over_directions_N_per_m": 0.9, "outer_atoms_move_out_from_slab_middle_A": {"S": {"least": 0.1, "greatest": 0.28}, "In": -0.34}}, "ground_state": {"method": "r²SCAN", "program": "dft", "energy_above_hull_meV_per_atom": 0, "magnetic_order": "none"}, "notes_on_the_results": {"notes": ["Relaxing forms new In–S bonds of 2.66 Å in place of severed ones.", "It moves In atoms by up to 2.0 Å, so the values are of a face that has rearranged, and may no longer end as it was cut.", "Another cut of this face, which the learned potential puts about as low or lower, wasn't calculated to the end or failed a check."]}, "run_times": {"this_property": ["The learned potential PET-OMat, first guess at the structure, which DFT may not use (40 atoms): 12 s on 4 vCPUs (AMD EPYC).", "The learned potential PET-OMat, screening and relaxations of candidate slabs, 4 runs: from 1.8 min (at most 128 atoms, 1 face) to 7.4 min (at most 128 atoms, 12 faces) on 16 vCPUs (AMD EPYC), summing to 17 min.", "r²SCAN relaxation in a fixed cell, 8 runs (cell with vacuum): from 11 s (40 atoms, 9 k-points, 4 steps) to 1.8 min (120 atoms, 2 k-points, 7 steps) on 16 vCPUs, summing to 6.7 min.", "r²SCAN single point, 5 runs (40 atoms): from 14 s (4 k-points, cell with vacuum) to 27 s (20 k-points) on 4 vCPUs (AMD EPYC), summing to 1.7 min.", "r²SCAN single point, 13 runs: from 16 s (80 atoms, 9 k-points, cell with vacuum) to 4.0 min (120 atoms, 20 k-points, cell with vacuum) on 16 vCPUs, summing to 15 min.", "r²SCAN single point with band energies, 5 runs: from 12 s (40 atoms, 25 k-points, bands at 1 k-point) to 5.1 min (120 atoms, 4 k-points, bands at 12 k-points, cell with vacuum) on 16 vCPUs (AMD EPYC), summing to 13 min.", "r²SCAN single point with band energies (40 atoms, 9 k-points, bands at 1 k-point): 11 s on 4 vCPUs (AMD EPYC).", "HSE06 single point with band energies (40 atoms, 9 k-points, bands at 1 k-point): 25 s on 32 vCPUs (AMD EPYC).", "HSE06 single point (40 atoms, 4 k-points, cell with vacuum): 4.9 min on 16 vCPUs (AMD EPYC).", "HSE06 single point, 3 runs (80 atoms, 2 k-points, cell with vacuum): 15 to 61 min each on 32 vCPUs, summing to 1.9 h.", "Together these used 75 vCPU-hours.", "These runs were for 5 cuts of its faces together."]}}